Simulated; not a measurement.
{"material": "amorphous SiO₂/largely crystalline HfO₂ with an oxide layer of 75% Sn and 25% Ga", "family": "dipole layers between amorphous silica and largely crystalline hafnia", "design": {"dopant": "Sn", "codopant": "Ga", "share": 25}, "added_cations_1e14_per_cm2": {"Ga": 1.81, "Sn": 5.44}, "method": "Learned potentials made this structure. NEP89 quenched the two films, and PET-MAD relaxed them, and then, with every mass set to 25 u, melted the middle of the stack at 5000 K, held it at 3200 K for 4.5 ps, cooled it to 1400 K in 9 ps and then to 100 K, and relaxed it. r²SCAN at 500 eV (PAW, Γ point, dipole correction) then relaxed it for up to 12 steps, towards 0.12 eV/Å. Atoms tagged 0 stayed where the potentials put them, and those tagged 2 moved as one body. The undoped stacks' and crystalline oxides' values were calculated beforehand in the DFT code, with the same PAW files. A threshold shift is the vacuum step of a blank, which is the same stack with a layer of HfO₂, less this stack's.", "check_against_measurements": "This method missed its check: for six elements, differences between mean shifts were 0.32 V off, where 0.25 was allowed and predicting no change gives 0.44. That supports a large change's direction, and not its size. The other quantities are unchecked. No measured shift was compared for Ga. No measured shift was compared for Sn.", "limits": "There is no silicon channel, gate metal or fixed charge, and the layer was put at the interface by hand. The potentials have no explicit long-range electrostatics. PET-MAD's energies favour large dipoles more than r²SCAN's do, so it probably exaggerates differences between layers. The slab's free faces can set its gap. The melt's height is fixed by an assumed volume for each oxide, which the added thickness mostly repeats.", "note": "This is one small glass. Its step scatters from glass to glass by 0.6 to 1.2 V, depending on the layer, so only the mean of many is a prediction. A state's shares are as the DFT code divides it among the atoms, and another division would give other shares.", "zero_of_the_shifts": "The blank only adds HfO₂ to HfO₂, which should shift nothing, yet its vacuum step lies 0.26 ± 0.05 V from that of the stack with no layer, for an unknown cause. So the zero of these shifts is unsure by about that much, and those from the blank were mostly more negative than the measured ones.", "threshold_shift_of_all_cells_V": {"mean": 0.114, "standard_error": 0.069, "cells": 120, "mean_from_the_stack_with_no_layer": 0.375}, "r2SCAN": {"vacuum_step_hafnia_less_silica_eV": -1.605, "slab_gap_eV": 2.76, "highest_filled_state_shares": {"O": 0.95, "Si": 0.0, "Hf": 0.04, "Ga": 0.0, "Sn": 0.0}, "lowest_empty_state_shares": {"O": 0.58, "Si": 0.04, "Hf": 0.03, "Ga": 0.05, "Sn": 0.3}, "threshold_shift_V": 0.589, "largest_force_left_eV_per_angstrom": 0.071, "dopants": {"Ga": {"effective_coordination_number": 3.89, "oxygen_bond_angstrom": 1.879, "share_of_its_oxygens_on_Si": 0.56, "share_of_its_oxygens_on_Hf": 0.44}, "Sn": {"effective_coordination_number": 4.99, "oxygen_bond_angstrom": 2.034, "share_of_its_oxygens_on_Si": 0.44, "share_of_its_oxygens_on_Hf": 0.4}}, "Si_O_Si_bridges": 38, "oxygens_on_one_Si": 20, "O_O_bonds": 0}, "structure_from_the_learned_potentials": {"cell_angstrom": [10.5, 10.5, 29.0], "elements": "O Si O O O Si Si Si Si O O Si O O O O Si O O O O O O Si O Si O O O O O Si O O O O Si O O Si O O Si O Si Si O O O Si Si Si Si O Si Si O Si O O O Si Si O O O O O O O O O O Hf O O O Hf Hf Hf O O O Hf O O O O Hf Hf Hf Hf O Hf Hf O O O O O Hf Hf O O O Hf Hf Hf O O O O O O O Hf O O O O O O O Hf O O Hf Hf Hf O O Hf O O O O Hf O O O O O O Hf Ga Sn O Sn O O O O O Ga O Sn O O O O O Sn Sn O O Sn O", "tags": "10011101111111000001100011010111011110101011100001010001110100000111000122221112212121111111212211222121222122221112111221121212211122112211221211111111111111111111111", "positions_angstrom": [[5.975, 0.565, 10.281], [4.524, 10.298, 5.742], [1.972, 4.996, 6.288], [3.417, 0.016, 9.894], [2.432, 3.797, 10.927], [1.808, 4.934, 11.915], [3.104, 3.962, 6.858], [8.445, 9.595, 13.777], [6.236, 9.447, 10.544], [1.319, 8.544, 10.124], [7.562, 0.243, 14.461], [0.124, 8.016, 15.345], [4.215, 2.473, 9.723], [7.574, 4.408, 10.72], [4.598, 0.019, 7.38], [3.506, 0.895, 5.079], [0.924, 6.164, 6.753], [7.426, 4.479, 6.135], [9.435, 8.549, 8.452], [1.422, 6.109, 10.918], [7.642, 8.734, 10.325], [1.912, 10.171, 6.684], [0.801, 6.593, 8.322], [9.848, 1.529, 6.086], [8.906, 10.031, 12.304], [8.483, 7.642, 9.501], [3.828, 8.836, 5.518], [8.727, 2.06, 11.465], [4.62, 3.964, 6.191], [7.647, 8.181, 13.856], [6.267, 7.655, 17.184], [0.704, 7.091, 9.873], [3.237, 8.404, 8.037], [6.02, 2.832, 11.918], [2.858, 9.086, 12.77], [0.93, 7.394, 14.081], [4.509, 1.197, 10.64], [7.57, 10.186, 7.335], [7.995, 3.734, 13.304], [2.565, 8.672, 6.562], [0.599, 0.588, 11.303], [9.697, 3.078, 6.493], [7.599, 3.168, 11.786], [3.962, 1.029, 12.149], [2.771, 0.905, 17.44], [2.15, 1.126, 5.962], [9.974, 0.565, 7.399], [9.91, 5.659, 6.369], [6.497, 2.114, 6.722], [3.646, 3.995, 9.814], [7.138, 0.727, 6.152], [9.482, 0.62, 11.2], [8.919, 4.444, 6.841], [8.658, 4.427, 8.46], [4.135, 9.626, 8.665], [7.323, 4.914, 9.205], [5.289, 8.791, 9.41], [6.355, 7.169, 13.902], [6.092, 4.233, 8.337], [0.686, 4.419, 12.944], [2.488, 2.455, 6.858], [8.942, 10.105, 8.218], [6.124, 3.7, 6.794], [1.508, 7.546, 6.079], [8.492, 1.073, 5.307], [7.378, 6.54, 9.039], [8.958, 0.299, 9.689], [9.642, 6.939, 10.354], [3.309, 4.565, 8.323], [6.03, 0.002, 5.206], [0.724, 1.404, 5.229], [4.672, 5.007, 10.534], [3.612, 2.865, 22.103], [5.362, 3.982, 22.384], [0.115, 5.392, 21.903], [5.355, 5.353, 23.853], [4.05, 1.823, 17.169], [7.084, 5.132, 19.711], [7.226, 0.737, 19.834], [7.115, 1.399, 23.494], [7.113, 0.142, 21.912], [2.025, 9.486, 20.297], [1.861, 0.103, 23.866], [4.661, 6.357, 17.036], [7.109, 8.116, 22.095], [1.998, 4.4, 20.245], [2.297, 1.416, 18.984], [0.06, 2.847, 18.856], [5.303, 3.052, 18.136], [3.691, 5.567, 19.798], [1.573, 8.448, 18.465], [6.65, 8.304, 19.075], [3.6, 5.393, 21.903], [0.138, 4.955, 19.613], [8.866, 3.981, 22.387], [8.859, 5.355, 23.854], [5.332, 9.407, 20.266], [5.578, 6.646, 19.82], [8.867, 0.103, 23.864], [5.362, 0.104, 23.867], [5.36, 9.234, 22.394], [3.775, 0.127, 19.845], [3.609, 0.141, 21.91], [3.375, 6.462, 15.619], [0.114, 2.866, 22.105], [3.606, 6.644, 23.488], [1.863, 3.983, 22.391], [0.321, 0.956, 19.774], [0.114, 0.143, 21.906], [0.108, 8.117, 22.098], [5.366, 2.546, 23.914], [1.855, 7.796, 23.918], [8.849, 4.417, 20.392], [4.888, 0.144, 15.171], [7.334, 2.847, 18.761], [3.614, 1.396, 23.494], [0.03, 3.016, 16.04], [7.998, 6.788, 18.906], [5.219, 1.555, 19.651], [1.865, 2.545, 23.921], [5.36, 7.793, 23.916], [6.206, 6.268, 12.584], [6.371, 2.582, 16.296], [7.107, 6.646, 23.483], [0.78, 6.787, 19.191], [7.105, 5.392, 21.899], [9.874, 3.595, 14.203], [8.86, 9.234, 22.39], [0.114, 1.394, 23.494], [0.225, 10.048, 18.479], [3.402, 7.149, 18.456], [7.979, 6.199, 16.856], [7.116, 2.867, 22.1], [8.856, 7.796, 23.915], [9.386, 7.142, 15.861], [3.26, 9.889, 17.952], [1.858, 9.234, 22.391], [3.608, 8.116, 22.104], [9.381, 5.014, 17.904], [1.773, 0.762, 16.195], [1.859, 5.354, 23.865], [8.864, 2.546, 23.921], [8.099, 9.366, 19.998], [0.108, 6.648, 23.488], [6.703, 3.951, 14.951], [2.911, 7.287, 13.918], [10.1, 1.694, 13.885], [6.584, 0.6, 16.155], [4.907, 8.005, 14.111], [6.37, 4.982, 17.655], [5.273, 4.155, 20.181], [9.849, 9.472, 14.79], [3.093, 5.586, 12.797], [1.91, 9.833, 11.209], [8.74, 1.161, 16.782], [10.409, 0.938, 15.683], [3.936, 4.633, 18.008], [6.554, 6.144, 15.188], [1.138, 8.399, 16.506], [8.353, 4.302, 15.736], [5.852, 9.245, 12.074], [5.076, 4.643, 12.419], [9.024, 3.075, 17.523], [8.97, 1.388, 20.248], [5.046, 4.031, 14.267], [4.609, 10.033, 13.363], [6.643, 10.303, 17.981]]}, "structure_after_r2SCAN": {"cell_angstrom": [10.5, 10.5, 29.0], "elements": "O Si O O O Si Si Si Si O O Si O O O O Si O O O O O O Si O Si O O O O O Si O O O O Si O O Si O O Si O Si Si O O O Si Si Si Si O Si Si O Si O O O Si Si O O O O O O O O O O Hf O O O Hf Hf Hf O O O Hf O O O O Hf Hf Hf Hf O Hf Hf O O O O O Hf Hf O O O Hf Hf Hf O O O O O O O Hf O O O O O O O Hf O O Hf Hf Hf O O Hf O O O O Hf O O O O O O Hf Ga Sn O Sn O O O O O Ga O Sn O O O O O Sn Sn O O Sn O", "tags": "10011101111111000001100011010111011110101011100001010001110100000111000122221112212121111111212211222121222122221112111221121212211122112211221211111111111111111111111", "positions_angstrom": [[5.97, 0.614, 10.164], [4.524, 10.298, 5.742], [1.972, 4.996, 6.288], [3.398, 0.074, 9.84], [2.58, 3.842, 10.987], [1.889, 4.999, 11.904], [3.104, 3.962, 6.858], [8.446, 9.832, 13.713], [6.249, 9.519, 10.521], [1.306, 8.552, 10.146], [7.484, 0.462, 14.306], [0.167, 8.304, 15.138], [4.264, 2.533, 9.634], [7.587, 4.55, 10.706], [4.598, 0.019, 7.38], [3.506, 0.895, 5.079], [0.924, 6.164, 6.753], [7.426, 4.479, 6.135], [9.435, 8.549, 8.452], [1.393, 6.065, 10.847], [7.633, 8.765, 10.3], [1.912, 10.171, 6.684], [0.801, 6.593, 8.322], [9.848, 1.529, 6.086], [8.93, 10.186, 12.231], [8.471, 7.661, 9.492], [3.828, 8.836, 5.518], [8.783, 2.204, 11.385], [4.62, 3.964, 6.191], [7.69, 8.39, 13.795], [6.315, 8.107, 16.936], [0.683, 7.105, 9.864], [3.237, 8.404, 8.037], [6.071, 2.967, 11.892], [2.908, 9.271, 12.652], [0.939, 7.678, 13.866], [4.512, 1.25, 10.537], [7.57, 10.186, 7.335], [8.069, 3.881, 13.244], [2.565, 8.672, 6.562], [0.624, 0.708, 11.196], [9.697, 3.078, 6.493], [7.643, 3.289, 11.75], [4.012, 1.186, 12.059], [2.84, 1.346, 17.118], [2.15, 1.126, 5.962], [9.974, 0.565, 7.399], [9.91, 5.659, 6.369], [6.497, 2.114, 6.722], [3.71, 4.046, 9.796], [7.138, 0.727, 6.152], [9.506, 0.748, 11.128], [8.919, 4.444, 6.841], [8.658, 4.427, 8.46], [4.135, 9.626, 8.665], [7.319, 4.961, 9.169], [5.247, 8.798, 9.474], [6.368, 7.434, 13.756], [6.092, 4.233, 8.337], [0.816, 4.484, 12.973], [2.488, 2.455, 6.858], [8.942, 10.105, 8.218], [6.124, 3.7, 6.794], [1.508, 7.546, 6.079], [8.492, 1.073, 5.307], [7.38, 6.58, 8.963], [8.935, 0.349, 9.66], [9.622, 6.959, 10.353], [3.309, 4.565, 8.323], [6.03, 0.002, 5.206], [0.724, 1.404, 5.229], [4.739, 5.118, 10.419], [3.538, 3.439, 21.867], [5.288, 4.556, 22.148], [0.041, 5.966, 21.666], [5.281, 5.927, 23.617], [4.109, 2.284, 16.912], [7.032, 5.64, 19.505], [7.186, 1.227, 19.602], [7.041, 1.973, 23.258], [7.039, 0.716, 21.676], [1.829, 10.122, 19.986], [1.787, 0.677, 23.63], [4.72, 6.796, 16.796], [7.036, 8.69, 21.859], [1.95, 4.945, 20.021], [2.305, 1.918, 18.634], [0.077, 3.36, 18.761], [5.287, 3.529, 17.909], [3.636, 6.067, 19.548], [1.672, 8.893, 18.176], [6.626, 8.795, 18.848], [3.526, 5.967, 21.666], [0.087, 5.488, 19.416], [8.792, 4.555, 22.151], [8.785, 5.929, 23.618], [5.266, 9.928, 20.034], [5.517, 7.158, 19.54], [8.794, 0.677, 23.628], [5.289, 0.678, 23.631], [5.286, 9.808, 22.158], [3.744, 0.686, 19.61], [3.535, 0.715, 21.674], [3.321, 6.755, 15.479], [0.041, 3.44, 21.869], [3.532, 7.218, 23.252], [1.789, 4.557, 22.155], [0.349, 1.42, 19.464], [0.04, 0.717, 21.67], [0.034, 8.691, 21.862], [5.292, 3.12, 23.677], [1.781, 8.37, 23.681], [8.791, 4.927, 20.174], [4.872, 0.428, 15.101], [7.294, 3.301, 18.597], [3.54, 1.97, 23.258], [0.063, 3.246, 16.068], [7.977, 7.262, 18.699], [5.172, 2.079, 19.444], [1.791, 3.119, 23.685], [5.286, 8.367, 23.68], [6.229, 6.516, 12.45], [6.384, 2.981, 16.131], [7.033, 7.22, 23.247], [0.773, 7.328, 18.96], [7.031, 5.966, 21.662], [9.944, 3.711, 14.193], [8.786, 9.808, 22.154], [0.04, 1.968, 23.258], [0.252, 10.739, 17.856], [3.376, 7.653, 18.191], [8.007, 6.592, 16.66], [7.042, 3.441, 21.864], [8.782, 8.37, 23.678], [9.506, 7.379, 15.709], [3.31, 10.355, 17.736], [1.784, 9.808, 22.155], [3.534, 8.69, 21.868], [9.357, 5.44, 17.747], [1.915, 1.158, 15.833], [1.785, 5.928, 23.628], [8.79, 3.12, 23.684], [8.067, 9.842, 19.814], [0.034, 7.222, 23.251], [6.782, 4.276, 14.791], [2.915, 7.493, 13.74], [10.094, 1.817, 13.995], [6.584, 1.004, 15.982], [4.923, 8.235, 14.042], [6.368, 5.426, 17.47], [5.21, 4.685, 19.977], [9.815, 9.718, 14.725], [3.156, 5.787, 12.679], [1.893, 9.923, 11.127], [8.609, 1.566, 16.627], [10.447, 1.11, 15.857], [3.934, 5.12, 17.789], [6.537, 6.409, 15.056], [1.211, 8.765, 16.258], [8.416, 4.635, 15.615], [5.929, 9.439, 12.076], [5.162, 4.837, 12.296], [9.011, 3.472, 17.408], [8.986, 1.786, 19.874], [5.102, 4.307, 14.145], [4.639, 10.254, 13.313], [6.559, 10.74, 17.825]]}, "run_times": ["melt and quench of 2 cells with the learned potential PET-MAD, 64 runs (167 atoms): 2,105 to 6,058 s each on 4 vCPUs (AMD EPYC, Intel Xeon).", "r²SCAN relaxation, 128 runs (167 atoms): 113 to 1,350 s each on 16 vCPUs (AMD EPYC, Intel Xeon).", "HSE06 single point, 4 runs (167 atoms): 551 to 1,048 s each on 16 vCPUs (Intel Xeon)."]}